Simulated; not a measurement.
{"formula": "Rb3Pu(AsO4)2", "space_group": "C2/m", "property": "magnetic ground state among collinear orders", "method": {"name": "r²SCAN", "program": "dft", "known_error": "On compounds of Ce, Yb and the actinides in our tests, it told rightly whether a magnet has a net moment or is an antiferromagnet in 29 of 41, and gave moments to 30 of 43 that have no magnetic order."}, "notes": ["The moments are spins alone, and a site's is that within a sphere whose radius is about 0.4 of its atom's shortest bond.", "The values with spin–orbit coupling rest on a further run, with no atom moved and the spins started along c. All the others leave it out. A small change in an actinide's spin doesn't show that the coupling matters little.", "A partly filled 5f shell has several states in r²SCAN, and a calculation can end in one that is up to 0.1 eV per atom above the lowest, with another gap and another ranking of the magnetic orders. An order of the 5f electrons can distort a crystal far more here than it really does: in our tests it strained a cubic one by 3.5%.", "The moments on plutonium are the spins alone, without the orbital moment, which opposes the spin and is usually as large or larger. The real moments on plutonium, and their order, may be quite different, or they may vanish. With five 5f electrons plutonium's real moment is about 1 μB at most, and with six it is zero, so a larger spin here doesn't mean a larger real moment.", "r²SCAN puts the filled 5f levels of plutonium too high and the empty ones too low, so the real gap may be much wider than r²SCAN's, as it was by 1.5 to 2 eV in our tests of three dioxides.", "With spin–orbit coupling a gap in r²SCAN is usually too narrow, so it needn't be nearer the real one than the gap without."], "caution": "Some of these results are doubtful; see the notes after them.", "values": {"magnetic_order": "antiferromagnetic", "kind_of_order_is_decided_in_this_method": false, "net_moment_μB_per_formula_unit": 0.0, "site_moments_μB": {"Pu": [4.42, -4.42]}, "with_spin_orbit": {"sizes_of_spin_moments_μB": {"Pu": 4.26}}, "without_it_on_the_same_k_points": {"sizes_of_spin_moments_μB": {"Pu": 4.42}}, "list_of_orders": [{"order": "spins opposed in half of the Pu–Pu pairs at 6.02 Å, all at 6.06 Å and all at 8.02 Å", "energy_meV_per_magnetic_atom": -0.6}, {"order": "the ground state's order (spins opposed in half of the Pu–Pu pairs at 6.02 Å, all at 6.06 Å and none at 8.02 Å)", "energy_meV_per_magnetic_atom": -0.6}, {"order": "spins opposed in none of the Pu–Pu pairs at 6.02 Å, none at 6.06 Å and all at 8.02 Å", "energy_meV_per_magnetic_atom": 0.0}, {"order": "parallel spins", "energy_meV_per_magnetic_atom": 0}, {"order": "spins opposed in all of the Pu–Pu pairs at 6.02 Å, none at 6.06 Å and all at 8.02 Å", "energy_meV_per_magnetic_atom": 1.1}]}, "structure": {"cell": {"a": 10.158, "b": 5.977, "c": 8.339, "beta": 90.44}, "sites": [["Rb", "2a", 0, 0, 0], ["Rb", "4i", 0.31, 0, 0.2372], ["Pu", "2c", 0, 0, 0.5], ["As", "4i", 0.3462, 0, 0.722], ["O", "4i", 0.2207, 0, 0.5869], ["O", "4i", 0.2861, 0, 0.907], ["O", "8j", 0.0571, 0.2693, 0.306]], "relaxed_in": "r²SCAN", "starting_structure": "a calculated one from the Alexandria database"}, "ground_state": {"method": "r²SCAN", "program": "dft", "energy_above_hull_meV_per_atom": 27}, "notes_on_the_results": {"notes": ["By their coarse meshes of k-points, the list's energies can be several meV off.", "The crystal's relaxation began in space group P-3m1 with 14 atoms in the primitive cell, and didn't keep that symmetry.", "The magnetic order is undecided, since a start with parallel spins from this structure ends lower. The values are for the lowest order that the search found. Spins are opposed in half of the Pu–Pu pairs at 5.89 Å and in all at 5.98 Å. The spins form alternating (1 −1 0) layers, 5.2 Å apart. With its spins parallel, the net moment is 5.00 μB per formula unit, which counts the spin outside the spheres too.", "This is the lowest state, but for one that is told of below, found from 12 collinear starts. The list's distances and energies, per Pu, are from rougher runs with fewer k-points, on one structure from earlier in the search, far from the final one. With the two compared states relaxed and with the full k-points, this state lies 64 meV per Pu below parallel spins. The order that is lowest in the list has no final run to set against this one, so the pattern of the opposed spins is in doubt. The list leaves out further states, from +1.2 up.", "This order ends lower than in the list, after a relaxation that strains the crystal by up to 4.0% and shifts atoms by up to 0.68 Å.", "A start with parallel spins that is relaxed from this order's structure ends 0.5 meV per Pu below it, whether or not its spins stayed parallel, which leaves the order in doubt. So the larger difference holds a change of structure, and isn't only a coupling of the spins.", "The starting structure's symmetry leaves electrons in a partly filled degenerate level, so strains that split it were tried too, and led to this state. Parallel spins weren't found with it split alike, so the difference between the two isn't a coupling of spins alone.", "Spin–orbit coupling, which the search of orders leaves out, splits an f shell's levels by itself, so the real crystal may gain nothing by distorting.", "The spins lie far apart for so large a coupling. So the final difference probably comes from a distortion or a state that only one of the orders reached."]}}